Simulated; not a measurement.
{"formula": "Sr2BiAlSe5", "space_group": "Cmc2_1", "property": "refractive index and optical absorption", "method": {"name": "r²SCAN with spin–orbit coupling, by independent particles, with the shift that would give HSE06's gap without the coupling, and without excitons, local fields or phonons", "program": "dft", "known_error": "In our tests it missed 15 measured gaps of compounds of Tl, Pb or Bi by 0.4 eV on average, mostly too low, and eight refractive indices were 4% too high."}, "notes": ["Each transition is smeared by 0.1 eV, which limits how well an onset is placed.", "The remaining notes are on the crystal's structure and ground state.", "Without spin–orbit coupling, the gap in r²SCAN+rVV10 of a compound of Pb, Bi or Po can be far wider than the real one, as it is in PbTe and Bi₂Te₃.", "With spin–orbit coupling a gap in r²SCAN+rVV10 is usually too narrow, so it needn't be nearer the real one than the gap without."], "caution": "Some of these results are doubtful; see the notes after them.", "values": {"refractive_index_at_long_wavelengths": 2.78, "electronic_permittivity": 7.72, "refractive_index_at_589_nm": 3.46, "refractive_index_at_589_nm_by_polarisation": {"along a": 3.61, "along b": 3.43, "along c": 3.35}, "birefringence_at_long_wavelengths": 0.078, "birefringence_at_589_nm": 0.262, "abbe_number": null, "onset_of_direct_absorption_at_1_per_μm_eV": 2.02, "onset_above_band_gap_eV": 0.22, "onset_of_direct_absorption_at_10_per_μm_eV": 2.24, "direct_absorption_at_589_nm_per_μm": 4.6, "efficiency_of_an_ideal_solar_cell_0.5_μm_thick_by_direct_absorption_percent": 19.2}, "structure": {"cell": {"a": 4.112, "b": 18.415, "c": 12.969}, "sites": [["Sr", "4a", 0, 0.1129, 0], ["Sr", "4a", 0, 0.1247, 0.3527], ["Bi", "4a", 0, 0.2046, 0.6494], ["Al", "4a", 0, 0.4468, 0.2618], ["Se", "4a", 0, 0.0301, 0.6619], ["Se", "4a", 0, 0.2869, 0.996], ["Se", "4a", 0, 0.3215, 0.3155], ["Se", "4a", 0, 0.3527, 0.6745], ["Se", "4a", 0, 0.4931, 0.9207]], "relaxed_in": "r²SCAN+rVV10", "starting_structure": "a calculated one from the Alexandria database"}, "ground_state": {"method": "r²SCAN+rVV10", "program": "dft", "energy_above_hull_meV_per_atom": 3, "magnetic_order": "none"}, "notes_on_the_results": {"notes": ["Every transition is moved up by 0.31 eV, which without the coupling would make the least direct gap 2.58 eV, as in HSE06. The coupling narrows r²SCAN's least direct gap by 0.56 eV, to 1.71 eV, which the shift makes 2.02 eV. It narrows r²SCAN's band gap by 0.56 eV, and the same change turns the 2.36 eV in HSE06 into 1.80 eV.", "All polarisations reach 1 per μm together, at 2.02 eV.", "Up to 9 eV, the mean ε₂, smoothed by 0.1 eV, has a peak of 8.6 at 4.8 eV.", "Light of 589 nm lies above the direct gap, so the index there is the real part of a complex one, which we haven't tested and which can change fast with the wavelength. The mean index rises by 0.2080 from 656 to 486 nm, for an Abbe number of 11.9, which doesn't count, since the crystal absorbs at or near those wavelengths.", "Sunlight (AM1.5G) offers 19.7 mA/cm² above the band gap of 1.80 eV, of which a film 500 nm thick on a mirror, with no reflection at its front, absorbs 14.0 by direct transitions. With only the radiative loss of a perfect absorber with that gap, a film's efficiency would be 19.2%.", "Without the coupling, by the same functional and shift, absorption would reach 1 per μm at 2.59 eV, which is 0.23 eV above its band gap of 2.36 eV; the spread between polarisations would be 0.23 eV; the index at 589 nm would be 3.00; a film's efficiency would be 9.3%."]}, "run_times": {"this_property": ["r²SCAN single point, 2 runs (18 atoms): 19 s (20 k-points) and 36 s (80 k-points) on 4 vCPUs (AMD EPYC).", "r²SCAN single point with band energies, 3 runs (18 atoms, 20 k-points): from 17 s (bands at 29 k-points) to 22 s (bands at 48 k-points) on 16 vCPUs (AMD EPYC), summing to 57 s.", "r²SCAN single point with band energies (18 atoms, 20 k-points, bands at 4 k-points): 21 s on 4 vCPUs (AMD EPYC).", "HSE06 single point with band energies (18 atoms, 20 k-points, bands at 4 k-points): 41 s on 16 vCPUs (AMD EPYC).", "r²SCAN+SOC single point with band energies (18 atoms, 20 k-points, with a search for the band edges over many further k-points): 46 s on 16 vCPUs (AMD EPYC).", "r²SCAN+SOC single point with independent-particle optics (18 atoms, 24 k-points, 648-point k-mesh for the optics, 452 bands): 14 min on 16 vCPUs (AMD EPYC).", "r²SCAN single point with independent-particle optics (18 atoms, 24 k-points, 648-point k-mesh for the optics, 226 bands): 2.5 min on 16 vCPUs (AMD EPYC).", "r²SCAN single point with independent-particle optics (18 atoms, 40 k-points, 20-point k-mesh for the optics, 226 bands, k·p interpolation between the k-points): 3.3 min on 4 vCPUs (AMD EPYC).", "Together these used 5.3 vCPU-hours."]}}